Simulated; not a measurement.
{"formula": "Mg14CrCu", "space_group": "Amm2", "property": "electric field gradients and quadrupole couplings", "method": {"name": "r²SCAN", "program": "dft", "known_error": "In our tests on 74 crystals, none a known magnet or with a U, 83 quadrupole couplings lay typically 10% from the measured ones, but small ones can be far off, and in four salts with nearly degenerate d orbitals Fe's Mössbauer splittings were mostly 1.6 to 3 times too large."}, "notes": ["The gradients are for atoms at rest. Vzz is the tensor's principal value of largest size. A coupling is the size of eQVzz/h, for the isotope's tabulated quadrupole moment Q (Stone, IAEA, INDC(NDS)-0833, 2021). A site's number counts its element's sites in the structure's order.", "The remaining notes are on the crystal's structure and ground state.", "r²SCAN puts the magnetic metals Cr, Fe and Co too low in energy beside many of their compounds, so one that has been made can seem unstable, most of all where that element is among its competing phases.", "r²SCAN can give a metal moments that are too large, or that the real one lacks, and can choose the wrong order."], "caution": "Some of these results are doubtful; see the notes after them.", "structure": {"cell": {"a": 9.962, "b": 6.28, "c": 10.769}, "sites": [["Mg", "2a", 0, 0, 0], ["Mg", "2a", 0, 0, 0.4986], ["Mg", "4c", 0.25, 0, 0.6666], ["Mg", "4c", 0.2569, 0, 0.1663], ["Mg", "4d", 0, 0.2489, 0.2521], ["Mg", "4e", 0.5, 0.2475, 0.7434], ["Mg", "8f", 0.2674, 0.2459, 0.9224], ["Cr", "2b", 0.5, 0, 0.5007], ["Cu", "2b", 0.5, 0, 0.0034]], "relaxed_in": "r²SCAN", "starting_structure": "a calculated one from the Alexandria database"}, "values": {"sites": {"Mg1": {"Vzz_1e21_V_per_m2": null}, "Mg2": {"Vzz_1e21_V_per_m2": null}, "Mg3": {"Vzz_1e21_V_per_m2": -0.29, "asymmetry": 0.31, "isotope": "25Mg", "quadrupole_coupling_size_MHz": 1.38, "highest_NQR_line_MHz": 0.406}, "Mg4": {"Vzz_1e21_V_per_m2": null}, "Mg5": {"Vzz_1e21_V_per_m2": null}, "Mg6": {"Vzz_1e21_V_per_m2": -0.44, "asymmetry": 0.43, "isotope": "25Mg", "quadrupole_coupling_size_MHz": 2.1, "highest_NQR_line_MHz": 0.609}, "Mg7": {"Vzz_1e21_V_per_m2": -0.23, "asymmetry": 0.76, "isotope": "25Mg", "quadrupole_coupling_size_MHz": 1.1, "highest_NQR_line_MHz": 0.303}, "Cr": {"Vzz_1e21_V_per_m2": null}, "Cu": {"Vzz_1e21_V_per_m2": -1.49, "asymmetry": 0.08, "Vzz_axis": "along b (towards a neighbouring Cr)", "isotope": "63Cu", "quadrupole_coupling_size_MHz": 7.91, "highest_NQR_line_MHz": 3.96}}}, "ground_state": {"method": "r²SCAN", "program": "dft", "energy_above_hull_meV_per_atom": 74, "magnetic_order": "antiferromagnetic"}, "notes_on_the_results": {"notes": ["In 10²¹ V/m², Vzz comes out as −0.13 (asymmetry 0.23) at Mg1, −0.18 (asymmetry 0.73) at Mg2, −0.11 (asymmetry 0.30) at Mg4, −0.11 (asymmetry 0.08) at Mg5 and −0.36 (asymmetry 0.65) at Cr. That isn't given as a value, since it changes much with the k-points.", "At Cu, a coarser mesh of k-points changes the gradient by 9%.", "By Löwdin's projections, Cu's d orbitals hold 9.85 electrons, and dxy + dx²−y² − (dxz + dyz)/2 − dz² is 0.00, with z along the axis of Vzz. These counts move charge from anions to cations, so they compare only between sites with like neighbours, and to about 0.03 electron. A positive imbalance makes Vzz more positive, but uneven p orbitals, which aren't counted, often outweigh it.", "At Mg3, Mg6 and Mg7, a coarser mesh of k-points may change the gradient by up to a quarter, or by 0.04 × 10²¹ V/m² where it is small.", "The gradients are those of the magnetic state, whose order, uneven filling of the orbitals or slight distortion can give a site a gradient or an asymmetry that the structure's symmetry forbids. Where it makes a site's atoms differ, the largest is given. Vzz runs from −0.11 to −0.09 at Mg5, from −0.44 to −0.39 at Mg6 and from −0.23 to −0.19 at Mg7. An NQR line leaves out the hyperfine field of that order, which would split it.", "The remaining notes are on the crystal's structure and ground state.", "A non-collinear magnetic order, of which none was calculated, is likely to be lower.", "In its magnetic order, a distortion shifts atoms by up to 0.01 Å, which is averaged out in the structure that is given."]}, "run_times": {"this_property": ["r²SCAN single point with electric field gradients, 2 runs (32 atoms, spin-polarised): 2.0 min (96 k-points) and 3.3 min (160 k-points) on 16 vCPUs (Intel Xeon).", "r²SCAN single point (32 atoms, 360 k-points, spin-polarised): 10 min on 16 vCPUs (Intel Xeon).", "Together these used 4.1 vCPU-hours."]}}